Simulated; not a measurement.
{"formula": "LaPoF", "space_group": "P6_3/mmc", "property": "orbital make-up of the electronic states", "method": {"name": "r²SCAN, with Löwdin's projections of the states", "program": "our DFT code", "known_error": "In our tests on 61 crystals, our DFT code and VASP agreed within 0.05 eV on a centre and 1 point on a share nine times in ten, but another choice of orbitals often changes a share by 10 to 60% of itself, and typically moves a centre by 0.1 eV, or by 0.3 for an early metal's d and 0.7 for a metal's p."}, "notes": ["Our DFT code projects the states on free atoms' orbitals, made orthogonal by Löwdin's method, and our own script averages over energy, so counts and shares are approximate.", "A shell's centre is the mean energy of the middle 80% of its filled states, over all its element's atoms, and its marks are the means around their 10% and 90% points. Its count includes its share of the bonds, so a formally empty shell has one too.", "What a shell has below the lowest energy that is counted, as in the 2s bands of N, O and F, is left out, so its count can be short.", "Energies are from the valence-band top, and states are counted down to −12 eV. A shell may have gaps between its marks, so its centre is a mean and needn't be a level. Weight in a distant band can pull a mark far out, and the centre too.", "The shares of the highest filled and the lowest empty state are means over any states that are degenerate with them. Those within 0.3 eV can differ, since a flatter band nearby can outweigh that state.", "The rest of the states lies in shells that aren't named, such as most elements' outer s, or in no orbital, as between the atoms. Most metals' empty p shells aren't projected on, so their neighbours' counts and shares take in part of that weight.", "The d shell of La is wide enough to take in part of the neighbours' states, so its weight in the filled states can be too high.", "The f shell of La is empty in the free atom, so its count is mixed in from other states, and its weight in the filled states depends much on the projection.", "r²SCAN puts the empty f levels of La too low, so their share of the lowest empty states can be too high.", "These states are calculated without spin–orbit coupling, which would split Po 6p, and could mix or swap the make-up of the band edges.", "The remaining notes are on the crystal's structure and ground state.", "Nearly all the compounds of Po from which the hull is built are copies of like elements' compounds, so a missing competing phase is likelier than usual.", "The ground state's two gaps alone don't show whether spin–orbit coupling has inverted the bands.", "Without spin–orbit coupling, the gap in r²SCAN of a compound of Pb, Bi or Po can be far wider than the real one, as it is in PbTe and Bi₂Te₃.", "With spin–orbit coupling a gap in r²SCAN is usually too narrow, unless the bands are inverted, so it needn't be nearer the real one than the gap without."], "structure": {"cell": {"a": 4.346, "c": 9.351}, "sites": [["La", "2c", "1/3", "2/3", 0.25], ["Po", "2a", 0, 0, 0], ["F", "2d", "1/3", "2/3", 0.75]], "relaxed_in": "r²SCAN", "starting_structure": "a calculated one, made by putting other elements into a structure from the Materials Project or the Crystallography Open Database, with its cell estimated from like compounds, by learned potentials and a fit to DFT's volumes"}, "values": {"filled_shells": {"La 5d": {"electrons_per_atom": 1.3, "centre_eV": -2.96, "lower_mark_eV": -6.4, "upper_mark_eV": -1.0}, "La 4f": {"electrons_per_atom": 0.2, "centre_eV": -2.42, "lower_mark_eV": -6.3, "upper_mark_eV": -0.7}, "Po 6p": {"electrons_per_atom": 4.5, "centre_eV": -1.78, "lower_mark_eV": -2.8, "upper_mark_eV": -0.8}, "F 2p": {"electrons_per_atom": 5.5, "centre_eV": -6.13, "lower_mark_eV": -6.5, "upper_mark_eV": -5.3}}, "shares_within_0.3_eV_of_the_valence_band_top_percent": {"Po 6p": 79, "La 5d": 11, "F 2p": 5, "La 4f": 4, "the rest": 1}, "shares_within_0.3_eV_of_the_conduction_band_bottom_percent": {"La 5d": 57, "La 4f": 30, "Po 6p": 4, "the rest": 8}, "shares_of_the_highest_filled_state_percent": {"Po 6p": 80, "La 5d": 9, "F 2p": 6, "La 4f": 2, "the rest": 1}, "shares_of_the_lowest_empty_state_percent": {"La 5d": 68, "La 4f": 23, "the rest": 8}}, "ground_state": {"method": "r²SCAN", "program": "our DFT code", "energy_above_hull_meV_per_atom": 12, "magnetic_order": "none"}, "run_times": {"this_property": ["Our DFT code, r²SCAN single point with density of states (6 atoms, 192 k-points, 1,350-point k-mesh for the density of states): 29 s on 4 vCPUs (Intel Xeon)."]}}